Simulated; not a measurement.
{"formula": "GeBr2F10", "space_group": "P2_1/c", "property": "Seebeck coefficient against doping and temperature", "of": {"carriers": "electrons"}, "method": {"name": "Boltzmann equation at a constant relaxation time, on HSE06's bands with spin–orbit coupling, as our own script fitted them to its levels and r²SCAN's", "program": "The DFT code and BoltzTraP2 26.3.1", "known_error": "In our only tests with gaps over 1 eV in r²SCAN, on three oxides and TiCoSb, whose gaps reach 2.2 eV, it fell short of all 14 measured coefficients, typically by a third. Our checks add no k-points between the lines that a note describes, so a value can occasionally be off by several times what they show, above all where many bands cross near an edge, as in a supercell."}, "notes": ["Each mass is that of one parabolic band with as many electrons and the same conductivity or Seebeck coefficient.", "The values without an axis are for grains of all orientations side by side. In so low a symmetry the axes are the conductivity's principal ones, which are found anew at each doping and temperature.", "While one sign of carrier conducts, the coefficient depends on how the relaxation time changes with energy, and not on its length. The second set of values has scattering in proportion to the density of states, which in doped crystals missed measurements by more, nearly always falling short, and sometimes had the wrong sign.", "The highest power factor is sought among the dopings of 10¹⁷ to 10²¹ per cm³ that give the coefficient the carriers' own sign, and leave the Fermi level within 0.5 eV of the gap.", "Doping only moves the Fermi level in the static crystal's bands, which is crude at 10²¹ per cm³. Phonon drag and polarons are left out, and whether the crystal can be so doped or so heated isn't calculated.", "The remaining notes are on the crystal's structure and ground state.", "The gap of a halide in r²SCAN+rVV10 is typically 25 to 35% too narrow, by our tests."], "structure": {"cell": {"a": 5.045, "b": 12.551, "c": 6.46, "beta": 115.41}, "sites": [["Ge", "2a", 0, 0, 0], ["Br", "4e", 0.317, 0.1374, 0.6628], ["F", "4e", 0.0104, 0.1823, 0.4226], ["F", "4e", -0.0093, 0.0403, 0.7229], ["F", "4e", 0.2873, 0.5979, 0.5358], ["F", "4e", 0.2692, 0.0951, 0.1425], ["F", "4e", 0.4469, 0.7141, 0.9101]], "relaxed_in": "r²SCAN+rVV10", "starting_structure": "a calculated one from the Materials Project"}, "values": {"net_doping_per_cm3": [1e+18, 1e+19, 1e+20, 1e+21], "seebeck_coefficient_microvolt_per_K": {"300 K": [-589, -392, -201, -60], "600 K": [-675, -477, -281, -106], "900 K": [-722, -524, -327, -139]}, "seebeck_coefficient_with_scattering_by_density_of_states_microvolt_per_K": {"300 K": [-542, -344, -157, -26], "600 K": [-623, -425, -230, -56], "900 K": [-670, -472, -274, -86]}, "seebeck_coefficient_by_axis_microvolt_per_K": {"best conducting": {"300 K": [-592, -395, -205, -60], "600 K": [-676, -478, -282, -100], "900 K": [-718, -519, -322, -132]}, "second": {"300 K": [-580, -382, -189, -68], "600 K": [null, null, -297, -122], "900 K": [-739, -541, -344, -154]}, "third": {"300 K": [-597, -399, -210, null], "600 K": [null, null, -265, -96], "900 K": [-709, -511, -314, -131]}}, "conductivity_over_relaxation_time_1e18_per_ohm_m_s": {"300 K": [0.012, 0.12, 1.2, 9.3], "600 K": [0.01, 0.1, 1.0, 8.2], "900 K": [0.0081, 0.081, 0.8, 6.6]}, "conductivity_over_relaxation_time_by_axis_1e18_per_ohm_m_s": {"best conducting": {"300 K": [0.014, 0.14, 1.4, 12], "600 K": [0.012, 0.12, 1.2, 10], "900 K": [0.0097, 0.097, 0.95, 7.8]}, "second": {"300 K": [0.012, 0.12, 1.2, 9.1], "600 K": [0.0092, 0.092, 0.91, 8.2], "900 K": [0.0079, 0.079, 0.78, 6.9]}, "third": {"300 K": [0.01, 0.1, 0.99, null], "600 K": [0.0092, 0.092, 0.88, 6.3], "900 K": [0.0068, 0.068, 0.66, 5.1]}}, "fermi_level_above_the_conduction_band_bottom_eV": {"300 K": [-0.11, -0.05, 0.02, 0.15], "600 K": [-0.29, -0.17, -0.04, 0.13], "900 K": [-0.49, -0.31, -0.12, 0.09]}, "conductivity_mass_in_electron_masses": {"300 K": [2.3, 2.3, 2.4, 3.0], "600 K": [2.7, 2.8, 2.8, 3.5], "900 K": [3.5, 3.5, 3.5, 4.3]}, "seebeck_mass_in_electron_masses": {"300 K": [2.1, 2.1, 2.1, 2.1], "600 K": [2.0, 2.0, 2.0, 1.9], "900 K": [2.0, 2.0, 2.0, 1.8]}, "highest_power_factor_over_relaxation_time_1e10_W_per_m_K2_s": {"300 K": 5.1, "600 K": 11, "900 K": 14}, "doping_at_that_power_factor_per_cm3": {"300 K": 2e+20, "600 K": 4e+20, "900 K": 6e+20}, "seebeck_coefficient_at_that_power_factor_microvolt_per_K": {"300 K": -152, "600 K": -165, "900 K": -181}, "gap_of_these_bands_eV": 4.92}, "ground_state": {"method": "r²SCAN+rVV10", "program": "dft", "energy_above_hull_meV_per_atom": 0, "magnetic_order": "none"}, "notes_on_the_results": {"notes": ["The bands are r²SCAN's, corrected by a fit to HSE06's own levels at 37 k-points. Near the edges the fit misses a point that is left out of it by about 1 meV, on average.", "The bands have a gap of 4.92 eV, against a gap of 3.56 eV in r²SCAN with spin–orbit coupling.", "The sums count the calculated bands' states within 1.2 eV of the band edges, with BoltzTraP2's limit on the Fermi function's argument (fd._FD_XMAX) set to 60. For the second set, our script finds the mean squared velocity at each energy in bins of 0.005 meV, on up to eight randomly shifted k-meshes.", "BoltzTraP2 interpolated the bands from 450 k-points that symmetry leaves distinct, and misses further points near the edges by about 1 meV. The crystal's lattice planes lie up to 12.6 Å apart, so each k-point near a band edge was put on a line of 16 across the zone, at right angles to those planes. As a check, the sums were repeated with lines of half as many, and with a Fourier series that is smoother from one line to the next, each time with other random shifts. That changes the given tables of Seebeck coefficients and conductivities by 4% or less, with a coefficient's size taken as at least 86 μV/K and at most 500. Any that it changes by over 5%, or doesn't give, is null, as is an axis's coefficient wherever its conductivity is. So is any mass or power factor that rests on one, or itself changes by over 10%, or whose best doping isn't settled."]}, "run_times": {"this_property": ["r²SCAN single point (26 atoms, 24 k-points): 16 s on 4 vCPUs (AMD EPYC).", "r²SCAN single point (26 atoms, 96 k-points): 14 s on 16 vCPUs (AMD EPYC).", "r²SCAN single point with band energies, 3 runs (26 atoms, 24 k-points): from 8 s (bands at 21 k-points) to 14 s (bands at 78 k-points) on 16 vCPUs (AMD EPYC), summing to 30 s.", "r²SCAN+SOC single point with band energies, 5 runs (26 atoms, 24 k-points): from 16 s (bands at 7 k-points) to 88 s (bands at 41 k-points) on 16 vCPUs, summing to 4.2 min.", "Gaussian-process model of a hybrid's correction to the bands, 3 runs: 1 to 2 s each on 4 vCPUs (AMD EPYC), summing to 4 s.", "HSE06+SOC single point with band energies, 4 runs (26 atoms, 12 k-points, light settings): from 79 s to 6.4 min (both of those: bands at 9 k-points) on 32 vCPUs, summing to 13 min.", "r²SCAN+SOC single point with band energies, 5 runs (26 atoms, 24 k-points): from 38 s (bands at 73 k-points) to 4.1 min (bands at 74 k-points) on 16 vCPUs (Intel Xeon), summing to 11 min.", "BoltzTraP2, band interpolation and Boltzmann transport, 3 runs (26 atoms, 12 bands): from 21 s (248 irreducible k-points) to 27 s (450 irreducible k-points) on 4 vCPUs (AMD EPYC), summing to 73 s.", "Together these used 11 vCPU-hours."]}}